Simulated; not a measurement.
{"formula": "AgMnO4", "space_group": "P2_1/c", "property": "point defect", "of": {"defect": "interstitial Ag"}, "method": {"name": "HSE06 supercell at one k-point, with the atoms held where r²SCAN left them after a search in PBEsol, and corrected for its size", "program": "VASP 6.6.1, with our DFT code for the band gap and the permittivities, and pydefect 0.10.1 for the correction", "known_error": "This sort of defect wasn't checked systematically, but donors' levels deeper than 0.1 eV were 0.3 eV from measured ones on average, and anion vacancies' 0.5 eV."}, "notes": ["Charges from +3 to −1 were calculated, in a supercell of 96 atoms whose images lie 11.1 Å apart. There, at one mean-value k-point, away from Γ, VASP relaxed eleven defect structures with PBEsol, and then, with r²SCAN, the best at each charge that the defect held. A relaxation stops, often at its first step in the second functional, once it is predicted to gain under 4 meV more in the first or 8 meV in the second, and that gain is counted. One that runs out of steps may have up to 50 meV left. The size correction (after Kumagai and Oba) uses a static permittivity of 9.5 to 12.7 by axis.", "Only its likeliest places were calculated, so a lower one may have been missed.", "The remaining notes are on the crystal's structure and ground state.", "r²SCAN puts Cu's and Ag's filled d levels too high, so such a compound's gap is typically 0.8 to 1.5 eV too narrow, and can close."], "caution": "Some of these results are doubtful; see the notes after them.", "structure": {"cell": {"a": 5.568, "b": 8.269, "c": 8.687, "beta": 126.11}, "sites": [["Ag", "4e", 0.0986, 0.0395, 0.343], ["Mn", "4e", 0.3915, 0.6884, 0.6532], ["O", "4e", 0.1973, 0.646, 0.0892], ["O", "4e", 0.23, 0.5612, 0.4826], ["O", "4e", 0.2818, 0.2264, 0.788], ["O", "4e", 0.4212, 0.6152, 0.8369]], "relaxed_in": "r²SCAN", "starting_structure": "a measured one from the Crystallography Open Database"}, "values": {"stable_charges": null, "transition_levels": null}, "ground_state": {"method": "r²SCAN", "program": "our DFT code", "energy_above_hull_meV_per_atom": 75, "magnetic_order": "none"}, "notes_on_the_results": {"notes": ["VASP then ran HSE06 on two of the defect's structures and on the perfect cell, with the atoms held. Those are the states that were stable in r²SCAN or might become so, with any other spin that lay lowest in PBEsol but that neither of the two could hold, and the hybrid hasn't tested any other charge. The valence-band top is the perfect cell's highest level, moved by r²SCAN's step from its k-point to the true top, and the gap of 1.4 eV is HSE06's by our DFT code.", "Its levels in HSE06 aren't settled, since not every run finished soundly.", "Counting from the valence-band top, the study from r²SCAN's energies, in the same gap, has (+1/0) at 1.26 eV.", "These further numbers aren't settled. HSE06 has only a state at a charge of +1, and so no level.", "Another form of this crystal is 5 meV per atom lower, so this one may be unstable to a distortion that this supercell can't hold."]}, "run_times": {"this_property": ["Our DFT code, r²SCAN single point (24 atoms, 36 k-points): 14 s on 4 vCPUs (Intel Xeon 6975P-C).", "Our DFT code, HSE06 single point with band energies (24 atoms, 54 k-points, bands at 2 k-points): 3.3 min on 16 vCPUs (AMD EPYC).", "Our DFT code, r²SCAN single point with band energies (24 atoms, 60 k-points, bands at 4 k-points): 20 s on 16 vCPUs (Intel Xeon).", "Our DFT code, r²SCAN DFPT Γ-point phonons, permittivity and Born charges with their ground state (24 atoms, 120 k-points, further k-points of its own for the field's response): 10 min on 16 vCPUs (Intel Xeon).", "pydefect, finite-size charge corrections, 15 runs: 2 to 5 s each on 4 vCPUs, summing to 39 s.", "Its runs, timed or not, include those on the perfect crystal, and the semilocal search for the defect's structures."]}}